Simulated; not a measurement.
{"material": "amorphous SiO₂/largely crystalline HfO₂ with an oxide layer of 50% B and 50% Sc, at 10.9×10¹⁴ cations/cm²", "family": "thinner and thicker dipole layers between amorphous silica and largely crystalline hafnia", "design": {"dopant": "Sc", "codopant": "B", "share": 50, "cations": 12}, "added_cations_1e14_per_cm2": {"B": 5.44, "Sc": 5.44}, "method": "Learned potentials made this structure. NEP89 quenched the two films, and PET-MAD relaxed them, and then, with every mass set to 25 u, melted the middle of the stack at 5000 K, held it at 3200 K for 4.5 ps, cooled it to 1400 K in 9 ps and then to 100 K, and relaxed it. r²SCAN at 500 eV (PAW, Γ point, dipole correction) then relaxed it for up to 12 steps, towards 0.12 eV/Å. Atoms tagged 0 stayed where the potentials put them, and those tagged 2 moved as one body. The undoped stacks' and crystalline oxides' values were calculated beforehand in the DFT code, with the same PAW files. A threshold shift is the vacuum step of a blank, which is the same stack with a layer of HfO₂, less this stack's. The blank's layer has as many cations as this one. What HSE06 adds to the blank is taken from a blank with eight. No cell was tested for whether bonds still join the silica to the hafnia.", "check_against_measurements": "At this dose the method failed its check. With La, Al and Y, mean shifts from the blank were 0.37 V off, where predicting no shift gives 0.29, though the three came out in the measured order. From the stack with no layer, which wasn't the check's zero, they were 0.20 V off. The measured values were interpolated or scaled from other doses, and the other elements and quantities are unchecked at this one. No measured shift was compared for B. Measured with Sc alone, in other stacks: −0.05 V for a whole film of its oxide, with fixed charge taken out (Adachi et al., ECS Transactions 11(4), 157, 2007).", "limits": "There is no silicon channel, gate metal or fixed charge, and the layer was put at the interface by hand. The potentials have no explicit long-range electrostatics. PET-MAD's energies favour large dipoles more than r²SCAN's do, so it probably exaggerates differences between layers. The slab's free faces can set its gap. The melt's height is fixed by an assumed volume for each oxide, which the added thickness mostly repeats.", "note": "This is one small glass. Its step scatters from glass to glass by 0.6 to 1.2 V, depending on the layer, so only the mean of many is a prediction. A state's shares are as the DFT code divides it among the atoms, and another division would give other shares.", "zero_of_the_shifts": "The blank only adds HfO₂ to HfO₂, which should shift nothing, yet its vacuum step lies 0.41 ± 0.05 V from that of the stack with no layer, for an unknown cause. So the zero of these shifts is unsure by about that much, and those from the blank were mostly more negative than the measured ones. This layer's mean shift is negative from the blank and positive from the stack with no layer, so the calculation doesn't show which way it moves a threshold.", "threshold_shift_of_all_cells_V": {"mean": -0.246, "standard_error": 0.081, "cells": 127, "mean_from_the_stack_with_no_layer": 0.161}, "r2SCAN": {"vacuum_step_hafnia_less_silica_eV": -1.157, "slab_gap_eV": 4.288, "highest_filled_state_shares": {"Si": 0.0, "O": 0.95, "Hf": 0.05, "Sc": 0.0, "B": 0.0}, "lowest_empty_state_shares": {"Si": 0.0, "O": 0.25, "Hf": 0.12, "Sc": 0.62, "B": 0.0}, "threshold_shift_V": -0.958, "largest_force_left_eV_per_angstrom": 0.316, "dopants": {"B": {"effective_coordination_number": 2.95, "oxygen_bond_angstrom": 1.367, "share_of_its_oxygens_on_Si": 0.41, "share_of_its_oxygens_on_Hf": 0.35}, "Sc": {"effective_coordination_number": 4.32, "oxygen_bond_angstrom": 2.039, "share_of_its_oxygens_on_Si": 0.48, "share_of_its_oxygens_on_Hf": 0.38}}, "Si_O_Si_bridges": 39, "oxygens_on_one_Si": 18, "O_O_bonds": 0}, "structure_from_the_learned_potentials": {"cell_angstrom": [10.5, 10.5, 30.0], "elements": "Si O Si O Si O Si Si O O O Si O Si O O O Si O O O O Si O Si O O O O Si O O O O O O Si Si Si Si Si O O O O O Si O O O O O O O O O Si O O O Si Si O O O Si O Si O O Si Si O O Hf Hf O O Hf O Hf O O O O Hf Hf O Hf O Hf O O Hf O O O O O Hf O Hf O O O O Hf O O O O Hf O O Hf O O Hf Hf O O Hf O Hf Hf O Hf O O O Hf O O O Hf O O O O O O Hf Hf O O O Sc O Sc O O O O O B B O O B B B B O O O Sc O Sc Sc Sc O O O O", "tags": "010100001111110111111101100110010010111010000111100000100001010011010010121221122121122112221112211121211111221211112211122212121221221222121222111111111111111111111111111111", "positions_angstrom": [[3.743, 9.258, 7.557], [5.331, 3.419, 11.482], [0.996, 9.025, 6.715], [3.404, 1.816, 10.866], [5.669, 6.847, 7.723], [3.729, 0.395, 7.77], [1.188, 6.043, 6.396], [9.689, 3.949, 6.164], [7.427, 9.698, 12.626], [1.66, 6.421, 18.004], [8.954, 4.072, 12.471], [8.713, 1.365, 9.576], [1.747, 8.571, 13.499], [2.539, 5.633, 11.133], [6.398, 7.084, 9.148], [5.689, 7.799, 13.449], [7.076, 2.933, 13.484], [6.858, 6.674, 13.056], [0.127, 4.498, 10.23], [8.944, 0.351, 10.763], [6.0, 5.303, 13.36], [3.553, 6.479, 12.051], [3.985, 4.706, 6.517], [0.327, 2.366, 12.011], [3.332, 1.032, 12.269], [5.349, 4.508, 5.592], [6.988, 3.467, 7.425], [8.773, 2.809, 10.274], [9.841, 6.854, 18.905], [10.188, 5.199, 8.83], [9.614, 4.097, 7.792], [6.591, 10.424, 15.741], [8.946, 6.193, 9.115], [3.477, 3.138, 6.756], [1.856, 6.682, 10.077], [4.702, 2.614, 8.837], [5.788, 3.775, 12.974], [8.648, 9.536, 11.632], [4.187, 3.105, 10.315], [4.295, 1.884, 7.453], [9.884, 3.456, 11.245], [2.595, 9.152, 6.408], [4.532, 5.652, 7.768], [8.241, 4.316, 5.459], [0.747, 9.041, 8.326], [3.265, 4.438, 10.266], [3.779, 8.452, 16.314], [8.477, 8.408, 10.45], [9.984, 9.386, 12.59], [8.18, 1.117, 6.421], [0.695, 7.567, 6.049], [9.844, 1.242, 8.43], [0.072, 10.287, 6.227], [0.232, 5.026, 5.578], [1.132, 8.884, 10.766], [2.716, 5.594, 5.992], [6.854, 4.629, 6.274], [5.634, 1.477, 6.64], [7.288, 1.22, 8.832], [9.209, 2.282, 14.044], [9.772, 1.103, 6.779], [0.314, 2.213, 13.669], [5.046, 8.304, 7.22], [3.22, 8.6, 8.95], [7.294, 6.441, 11.482], [7.791, 7.001, 10.031], [6.85, 6.189, 6.784], [1.721, 8.218, 9.462], [0.929, 5.877, 8.007], [10.278, 2.436, 5.98], [1.067, 9.389, 12.258], [7.044, 1.832, 7.336], [4.39, 8.254, 20.842], [3.155, 3.115, 22.528], [5.594, 1.448, 19.397], [1.906, 6.606, 24.114], [6.009, 4.861, 24.538], [8.944, 4.119, 18.354], [3.075, 10.022, 20.473], [0.759, 4.857, 24.541], [1.906, 3.109, 24.114], [4.22, 1.378, 20.961], [8.404, 3.108, 22.529], [7.112, 1.114, 20.613], [6.649, 3.349, 19.636], [9.818, 8.357, 23.01], [7.156, 3.109, 24.115], [1.365, 1.666, 17.042], [2.616, 3.026, 20.443], [0.762, 8.357, 24.535], [4.568, 8.361, 23.01], [5.683, 10.11, 22.725], [4.334, 4.98, 20.908], [5.407, 4.832, 19.193], [8.844, 1.555, 18.69], [0.761, 1.359, 24.537], [8.403, 6.612, 22.528], [9.735, 1.29, 20.936], [8.138, 6.826, 14.021], [5.63, 8.368, 19.059], [3.202, 4.862, 24.487], [8.47, 6.84, 20.403], [0.432, 6.605, 22.725], [4.814, 3.3, 14.284], [6.736, 6.356, 19.343], [1.8, 5.013, 20.265], [8.531, 10.194, 20.224], [9.581, 8.444, 20.974], [0.434, 3.109, 22.724], [3.153, 10.108, 22.527], [5.033, 4.618, 17.171], [9.819, 4.857, 23.011], [1.891, 1.06, 20.007], [7.712, 4.048, 16.285], [0.295, 1.276, 18.706], [4.027, 3.062, 19.084], [8.453, 1.362, 24.486], [1.905, 10.107, 24.112], [0.689, 8.217, 18.073], [1.935, 8.408, 19.888], [0.593, 3.105, 19.527], [9.819, 1.36, 23.011], [6.011, 1.359, 24.54], [7.155, 6.61, 24.113], [8.561, 2.929, 20.205], [3.203, 8.359, 24.485], [2.932, 6.654, 20.407], [3.203, 1.361, 24.48], [7.233, 8.602, 20.246], [8.45, 4.86, 24.483], [4.568, 4.86, 23.011], [9.34, 4.896, 20.761], [8.454, 8.36, 24.487], [8.403, 10.111, 22.529], [0.314, 4.983, 18.682], [5.682, 3.11, 22.726], [3.154, 6.61, 22.528], [6.012, 8.362, 24.537], [6.83, 10.125, 18.218], [0.43, 10.108, 22.725], [1.594, 4.86, 12.25], [4.571, 1.359, 23.009], [7.157, 10.11, 24.116], [5.682, 6.611, 22.723], [10.204, 9.83, 18.8], [1.974, 0.203, 12.167], [9.789, 6.752, 15.092], [2.427, 9.036, 17.07], [3.209, 5.541, 17.052], [4.122, 6.519, 18.789], [5.134, 8.304, 17.119], [3.8, 9.352, 14.957], [0.837, 6.008, 14.188], [3.428, 6.947, 15.641], [8.729, 4.496, 17.033], [2.033, 2.784, 16.661], [4.491, 10.149, 19.111], [1.779, 4.024, 17.206], [3.56, 2.701, 14.484], [6.512, 0.296, 17.017], [1.107, 4.862, 13.539], [8.427, 3.121, 13.342], [9.705, 5.374, 16.61], [2.962, 2.145, 13.438], [5.941, 1.596, 17.308], [1.479, 9.724, 15.205], [4.643, 0.253, 12.716], [3.614, 7.551, 13.627], [6.001, 3.243, 16.136], [5.968, 9.827, 13.89], [0.92, 3.647, 14.203], [0.8, 0.876, 14.429], [0.079, 8.406, 16.106], [3.143, 2.741, 15.782]]}, "structure_after_r2SCAN": {"cell_angstrom": [10.5, 10.5, 30.0], "elements": "Si O Si O Si O Si Si O O O Si O Si O O O Si O O O O Si O Si O O O O Si O O O O O O Si Si Si Si Si O O O O O Si O O O O O O O O O Si O O O Si Si O O O Si O Si O O Si Si O O Hf Hf O O Hf O Hf O O O O Hf Hf O Hf O Hf O O Hf O O O O O Hf O Hf O O O O Hf O O O O Hf O O Hf O O Hf Hf O O Hf O Hf Hf O Hf O O O Hf O O O Hf O O O O O O Hf Hf O O O Sc O Sc O O O O O B B O O B B B B O O O Sc O Sc Sc Sc O O O O", "tags": "010100001111110111111101100110010010111010000111100000100001010011010010121221122121122112221112211121211111221211112211122212121221221222121222111111111111111111111111111111", "positions_angstrom": [[3.743, 9.258, 7.557], [5.453, 3.817, 11.228], [0.996, 9.025, 6.715], [3.381, 2.241, 11.129], [5.669, 6.847, 7.723], [3.729, 0.395, 7.77], [1.188, 6.043, 6.396], [9.689, 3.949, 6.164], [7.536, 9.656, 12.485], [1.952, 6.893, 17.923], [8.898, 4.226, 12.372], [8.712, 1.417, 9.562], [1.841, 8.626, 13.367], [2.566, 5.729, 11.055], [6.398, 7.084, 9.148], [5.765, 7.993, 13.344], [6.992, 3.168, 13.409], [7.016, 6.965, 12.997], [0.146, 4.52, 10.221], [9.027, 0.452, 10.765], [6.232, 5.554, 13.345], [3.665, 6.534, 11.908], [3.985, 4.706, 6.517], [0.22, 2.431, 12.002], [3.461, 1.231, 12.39], [5.349, 4.508, 5.592], [6.988, 3.467, 7.425], [8.723, 2.883, 10.216], [10.024, 7.388, 18.564], [10.188, 5.199, 8.83], [9.614, 4.097, 7.792], [6.762, 10.92, 15.386], [8.946, 6.193, 9.115], [3.477, 3.138, 6.756], [1.686, 6.84, 10.197], [4.702, 2.614, 8.837], [5.829, 4.13, 12.749], [8.753, 9.559, 11.497], [4.203, 3.315, 10.245], [4.295, 1.884, 7.453], [9.823, 3.523, 11.202], [2.595, 9.152, 6.408], [4.532, 5.652, 7.768], [8.241, 4.316, 5.459], [0.747, 9.041, 8.326], [3.247, 4.618, 10.049], [4.013, 8.796, 16.054], [8.568, 8.512, 10.242], [10.107, 9.333, 12.417], [8.18, 1.117, 6.421], [0.695, 7.567, 6.049], [9.844, 1.242, 8.43], [0.072, 10.287, 6.227], [0.232, 5.026, 5.578], [1.445, 9.326, 10.657], [2.716, 5.594, 5.992], [6.854, 4.629, 6.274], [5.634, 1.477, 6.64], [7.288, 1.22, 8.832], [9.107, 2.535, 14.05], [9.772, 1.103, 6.779], [0.19, 2.355, 13.66], [5.046, 8.304, 7.22], [3.22, 8.6, 8.95], [7.398, 6.633, 11.441], [7.835, 7.087, 9.955], [6.85, 6.189, 6.784], [1.723, 8.323, 9.476], [0.929, 5.877, 8.007], [10.278, 2.436, 5.98], [1.196, 9.542, 12.193], [7.044, 1.832, 7.336], [4.6, 8.768, 20.441], [3.369, 3.652, 22.13], [5.837, 1.951, 18.972], [2.12, 7.143, 23.717], [6.223, 5.398, 24.141], [9.144, 4.638, 18.009], [3.295, 10.545, 20.081], [0.974, 5.394, 24.143], [2.121, 3.646, 23.717], [4.44, 1.948, 20.527], [8.618, 3.645, 22.131], [7.304, 1.635, 20.236], [6.849, 3.847, 19.231], [10.032, 8.894, 22.613], [7.37, 3.646, 23.717], [1.555, 2.186, 16.677], [2.8, 3.521, 20.073], [0.976, 8.894, 24.137], [4.783, 8.898, 22.612], [5.898, 10.647, 22.327], [4.592, 5.55, 20.519], [5.659, 5.366, 18.806], [9.03, 2.068, 18.32], [0.976, 1.896, 24.14], [8.617, 7.149, 22.13], [9.937, 1.789, 20.549], [8.326, 7.173, 13.89], [5.835, 8.863, 18.695], [3.417, 5.399, 24.089], [8.656, 7.389, 20.036], [0.646, 7.142, 22.327], [4.703, 3.792, 13.916], [6.969, 6.885, 18.969], [1.994, 5.477, 20.052], [8.74, 10.724, 19.834], [9.782, 8.988, 20.581], [0.648, 3.646, 22.326], [3.367, 10.645, 22.129], [5.336, 5.147, 16.78], [10.033, 5.394, 22.614], [2.105, 1.556, 19.586], [8.021, 4.548, 15.885], [0.479, 1.79, 18.333], [4.121, 3.717, 18.641], [8.668, 1.899, 24.088], [2.119, 10.644, 23.714], [0.917, 8.687, 17.813], [2.139, 8.946, 19.586], [0.726, 3.584, 19.247], [10.033, 1.896, 22.613], [6.225, 1.896, 24.142], [7.369, 7.147, 23.716], [8.76, 3.44, 19.82], [3.418, 8.896, 24.087], [3.137, 7.138, 19.981], [3.417, 1.898, 24.082], [7.436, 9.142, 19.843], [8.664, 5.397, 24.085], [4.783, 5.397, 22.614], [9.562, 5.44, 20.384], [8.668, 8.897, 24.089], [8.617, 10.648, 22.131], [0.478, 5.504, 18.495], [5.897, 3.646, 22.328], [3.368, 7.146, 22.13], [6.226, 8.899, 24.14], [7.01, 10.758, 17.856], [0.644, 10.645, 22.327], [1.751, 4.826, 12.164], [4.785, 1.896, 22.611], [7.371, 10.646, 23.718], [5.896, 7.148, 22.326], [10.419, 10.345, 18.414], [2.1, 0.373, 12.414], [10.111, 7.207, 14.753], [2.715, 9.462, 16.814], [3.385, 5.805, 16.807], [4.378, 7.031, 18.388], [5.439, 8.776, 16.734], [3.981, 9.6, 14.628], [1.1, 6.111, 14.044], [3.603, 7.273, 15.484], [8.977, 5.044, 16.687], [2.074, 3.388, 16.408], [4.697, 10.658, 18.711], [1.718, 4.564, 17.001], [3.638, 3.094, 14.426], [6.701, 0.874, 16.633], [1.245, 4.926, 13.444], [8.357, 3.345, 13.296], [9.907, 5.976, 16.319], [3.165, 1.988, 13.853], [6.133, 2.185, 16.862], [1.771, 10.074, 14.947], [4.866, 0.51, 12.466], [3.728, 7.686, 13.452], [6.292, 3.839, 15.678], [6.076, 10.05, 13.719], [0.946, 3.735, 14.119], [0.596, 1.008, 14.389], [0.417, 8.778, 15.834], [3.226, 3.61, 15.618]]}, "run_times": ["melt and quench of 2 cells with the learned potential PET-MAD, 64 runs (174 atoms): 3,039 to 5,379 s each on 4 vCPUs (AMD EPYC).", "r²SCAN relaxation, 127 runs (174 atoms): 98 to 826 s each on 16 vCPUs (AMD EPYC, Intel Xeon).", "HSE06 single point, 4 runs (174 atoms): 584 to 919 s each on 16 vCPUs (AMD EPYC, Intel Xeon)."]}